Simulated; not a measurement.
{"series": "ZrO2 with 3 X on cation sites and 3 V on cation sites, in a cell of 32 formula units, stress-free", "what_changes": "the element X", "about": "These values are gathered from the members' own records, and the series may have further members that aren't given here. A pair of members is compared in the methods that have both. The methods disagree on it if two put it in opposite orders, each by more than any stated margin, and it's otherwise too close to tell if one is within that margin. Signs are counted likewise. A percentage is null where the mean size is within the margin. Agreement between methods doesn't show that they're right.", "quantities": [{"quantity": "the monoclinic (P2₁/c) phase's energy over the polar phase's, in meV per formula unit", "methods_and_checks": ["DFT, from structures that the learned potential PET-MAD proposed. Each semilocal functional has its own relaxations, and any other method is a single point on those of r²SCAN+rVV10. The nearest checks against measurements follow, for r²SCAN+rVV10. The tetragonal phase's energy over the monoclinic's at 0 K, against the heats of that change in hot HfO2 and ZrO2: 28% too high on 2 values (mark 30%); the change is 98% off. This missed our marks. Whether the dopants with which one lab found a high remanent polarisation (Y, La, Sr, Ba, Nd, Sm and Er) favour polar over monoclinic HfO2, at 6.25%, more than those with a low one (Al, Ga, In, Mg, Co and Ni): 42 of 42 pairs go the right way. This met our marks. The order within either group wasn't tested. Which way HfO2's phases move with more Y, Sr, Ba, Mg or Ce, against experiment: 5 of 6 go the right way. This met our marks. The wrong one is Mg's."], "members": [{"member": "Al", "note": "The polar phase isn't kept in LDA. Its own record lists a doubt. The cell that is listed as the polar phase is strongly distorted, and lies 27% of the way to the tetragonal phase.", "r²SCAN+rVV10": -41.3, "r²SCAN": -52.6, "PBEsol": -51.2, "HSE06": -65.5}, {"member": "Ga", "note": "The polar phase isn't kept in LDA. Its own record lists a doubt. The cell that is listed as the polar phase is strongly distorted, and lies 27% of the way to the tetragonal phase.", "r²SCAN+rVV10": -28.5, "r²SCAN": -41.0, "PBEsol": -40.0, "HSE06": -52.9}, {"member": "Sc", "r²SCAN+rVV10": -23.9, "r²SCAN": -37.3, "PBEsol": -38.9, "LDA": -30.0, "HSE06": -48.4}, {"member": "Y", "note": "Its own record lists a doubt. The cell that is listed as the polar phase is strongly distorted, and lies 28% of the way to the tetragonal phase.", "r²SCAN+rVV10": -4.5, "r²SCAN": -16.5, "PBEsol": -22.4, "LDA": -11.5, "HSE06": -27.1}, {"member": "La", "note": "Its own record lists a doubt. The cell that is listed as the polar phase is strongly distorted, and lies 27% of the way to the tetragonal phase.", "r²SCAN+rVV10": 19.4, "r²SCAN": 9.4, "PBEsol": 2.7, "LDA": 12.5, "HSE06": 1.1}], "agreement": {"margin": 2.0, "all methods": {"on_each_member's_sign": {"agree": 4, "disagree": 0, "too_close_to_tell": 1}, "on_each_pair's_order": {"agree": 9, "disagree": 0, "too_close_to_tell": 1}}, "r²SCAN against r²SCAN+rVV10": {"on_each_member's_sign": {"agree": 5, "disagree": 0}, "on_each_pair's_order": {"agree": 10, "disagree": 0}, "mean_difference": -11.8, "mean_absolute_difference_as_percent_of_the_mean_size": 50.3, "mean_absolute_difference_in_changes_between_members_as_percent_of_their_mean_size": 5.5}, "PBEsol against r²SCAN+rVV10": {"on_each_member's_sign": {"agree": 5, "disagree": 0}, "on_each_pair's_order": {"agree": 9, "disagree": 0, "too_close_to_tell": 1}, "mean_difference": -14.2, "mean_absolute_difference_as_percent_of_the_mean_size": 60.4, "mean_absolute_difference_in_changes_between_members_as_percent_of_their_mean_size": 14.6}, "HSE06 against r²SCAN+rVV10": {"on_each_member's_sign": {"agree": 4, "disagree": 0, "too_close_to_tell": 1}, "on_each_pair's_order": {"agree": 10, "disagree": 0}, "mean_difference": -22.8, "mean_absolute_difference_as_percent_of_the_mean_size": 96.9, "mean_absolute_difference_in_changes_between_members_as_percent_of_their_mean_size": 9.8}, "LDA against r²SCAN+rVV10": {"on_each_member's_sign": {"agree": 3, "disagree": 0}, "on_each_pair's_order": {"agree": 3, "disagree": 0}, "mean_difference": -6.67, "mean_absolute_difference_as_percent_of_the_mean_size": 41.8, "mean_absolute_difference_in_changes_between_members_as_percent_of_their_mean_size": 2.1}}}, {"quantity": "the tetragonal (P4₂/nmc) phase's energy over the polar phase's, in meV per formula unit", "methods_and_checks": ["DFT, from structures that the learned potential PET-MAD proposed. Each semilocal functional has its own relaxations, and any other method is a single point on those of r²SCAN+rVV10. The nearest checks against measurements follow, for r²SCAN+rVV10. The tetragonal phase's energy over the monoclinic's at 0 K, against the heats of that change in hot HfO2 and ZrO2: 28% too high on 2 values (mark 30%); the change is 98% off. This missed our marks. Whether the dopants with which one lab found a high remanent polarisation (Y, La, Sr, Ba, Nd, Sm and Er) favour polar over monoclinic HfO2, at 6.25%, more than those with a low one (Al, Ga, In, Mg, Co and Ni): 42 of 42 pairs go the right way. This met our marks. The order within either group wasn't tested. Which way HfO2's phases move with more Y, Sr, Ba, Mg or Ce, against experiment: 5 of 6 go the right way. This met our marks. The wrong one is Mg's."], "members": [{"member": "Al", "note": "The polar phase isn't kept in LDA. Its own record lists a doubt. The cell that is listed as the polar phase is strongly distorted, and lies 27% of the way to the tetragonal phase. The cell that is listed as tetragonal is so only on average. It has distorted with the cell's own period, and only 50% of the Hf and Zr that could have eight bonds keep them. An undistorted tetragonal phase would lie higher.", "r²SCAN+rVV10": -51.1, "r²SCAN": -49.2, "PBEsol": -45.9, "HSE06": -49.4}, {"member": "Ga", "note": "The polar phase isn't kept in LDA. Its own record lists a doubt. The cell that is listed as the polar phase is strongly distorted, and lies 27% of the way to the tetragonal phase. The cell that is listed as tetragonal is so only on average. It has distorted with the cell's own period, and only 46% of the Hf and Zr that could have eight bonds keep them. An undistorted tetragonal phase would lie higher.", "r²SCAN+rVV10": -44.7, "r²SCAN": -45.1, "PBEsol": -40.1, "HSE06": -47.3}, {"member": "Sc", "r²SCAN+rVV10": -33.9, "r²SCAN": -31.1, "PBEsol": -25.5, "LDA": -34.3, "HSE06": -32.8}, {"member": "Y", "note": "Its own record lists a doubt. The cell that is listed as the polar phase is strongly distorted, and lies 28% of the way to the tetragonal phase.", "r²SCAN+rVV10": -45.7, "r²SCAN": -39.9, "PBEsol": -39.2, "LDA": -50.5, "HSE06": -39.3}, {"member": "La", "note": "Its own record lists a doubt. The cell that is listed as the polar phase is strongly distorted, and lies 27% of the way to the tetragonal phase. The cell that is listed as tetragonal is so only on average. It has distorted with the cell's own period, and only 69% of the Hf and Zr that could have eight bonds keep them. An undistorted tetragonal phase would lie higher.", "r²SCAN+rVV10": -47.3, "r²SCAN": -41.0, "PBEsol": -42.5, "LDA": -54.4, "HSE06": -40.4}], "agreement": {"margin": 2.0, "all methods": {"on_each_member's_sign": {"agree": 5, "disagree": 0}, "on_each_pair's_order": {"agree": 7, "disagree": 1, "too_close_to_tell": 2}}, "r²SCAN against r²SCAN+rVV10": {"on_each_member's_sign": {"agree": 5, "disagree": 0}, "on_each_pair's_order": {"agree": 7, "disagree": 1, "too_close_to_tell": 2}, "mean_difference": 3.28, "mean_absolute_difference_as_percent_of_the_mean_size": 7.7, "mean_absolute_difference_in_changes_between_members_as_percent_of_their_mean_size": 46.8}, "PBEsol against r²SCAN+rVV10": {"on_each_member's_sign": {"agree": 5, "disagree": 0}, "on_each_pair's_order": {"agree": 8, "disagree": 0, "too_close_to_tell": 2}, "mean_difference": 5.9, "mean_absolute_difference_as_percent_of_the_mean_size": 13.2, "mean_absolute_difference_in_changes_between_members_as_percent_of_their_mean_size": 25.1}, "HSE06 against r²SCAN+rVV10": {"on_each_member's_sign": {"agree": 5, "disagree": 0}, "on_each_pair's_order": {"agree": 7, "disagree": 1, "too_close_to_tell": 2}, "mean_difference": 2.7, "mean_absolute_difference_as_percent_of_the_mean_size": 8.4, "mean_absolute_difference_in_changes_between_members_as_percent_of_their_mean_size": 65.7}, "LDA against r²SCAN+rVV10": {"on_each_member's_sign": {"agree": 3, "disagree": 0}, "on_each_pair's_order": {"agree": 2, "disagree": 0, "too_close_to_tell": 1}, "mean_difference": -4.1, "mean_absolute_difference_as_percent_of_the_mean_size": 9.7, "mean_absolute_difference_in_changes_between_members_as_percent_of_their_mean_size": 50.0}}}, {"quantity": "the polar phase's gap, in eV", "methods_and_checks": ["DFT, from structures that the learned potential PET-MAD proposed. Each semilocal functional has its own relaxations, and any other method is a single point on those of r²SCAN+rVV10. The gap counts a defect's level. The nearest checks against measurements follow. The HSE06 gap, against a film of Hf0.5Zr0.5O2: 6% too high on 1 value (mark 10%). This met our marks."], "members": [{"member": "Al", "note": "The polar phase isn't kept in LDA. Its own record lists a doubt. The cell that is listed as the polar phase is strongly distorted, and lies 27% of the way to the tetragonal phase.", "r²SCAN+rVV10": 2.18, "r²SCAN": 2.29, "PBEsol": 1.91, "HSE06": 3.33}, {"member": "Ga", "note": "The polar phase isn't kept in LDA. Its own record lists a doubt. The cell that is listed as the polar phase is strongly distorted, and lies 27% of the way to the tetragonal phase.", "r²SCAN+rVV10": 2.24, "r²SCAN": 2.32, "PBEsol": 2.0, "HSE06": 3.39}, {"member": "Sc", "r²SCAN+rVV10": 2.02, "r²SCAN": 2.08, "PBEsol": 1.8, "LDA": 1.75, "HSE06": 3.18}, {"member": "Y", "note": "Its own record lists a doubt. The cell that is listed as the polar phase is strongly distorted, and lies 28% of the way to the tetragonal phase.", "r²SCAN+rVV10": 2.37, "r²SCAN": 2.44, "PBEsol": 2.03, "LDA": 1.85, "HSE06": 3.53}, {"member": "La", "note": "Its own record lists a doubt. The cell that is listed as the polar phase is strongly distorted, and lies 27% of the way to the tetragonal phase.", "r²SCAN+rVV10": 2.36, "r²SCAN": 2.47, "PBEsol": 2.06, "LDA": 1.9, "HSE06": 3.54}], "agreement": {"margin": 0.03, "all methods": {"on_each_member's_sign": {"agree": 5, "disagree": 0}, "on_each_pair's_order": {"agree": 7, "disagree": 0, "too_close_to_tell": 3}}, "r²SCAN against r²SCAN+rVV10": {"on_each_member's_sign": {"agree": 5, "disagree": 0}, "on_each_pair's_order": {"agree": 8, "disagree": 0, "too_close_to_tell": 2}, "mean_difference": 0.086, "mean_absolute_difference_as_percent_of_the_mean_size": 3.8, "mean_absolute_difference_in_changes_between_members_as_percent_of_their_mean_size": 15.9}, "PBEsol against r²SCAN+rVV10": {"on_each_member's_sign": {"agree": 5, "disagree": 0}, "on_each_pair's_order": {"agree": 8, "disagree": 0, "too_close_to_tell": 2}, "mean_difference": -0.274, "mean_absolute_difference_as_percent_of_the_mean_size": 12.3, "mean_absolute_difference_in_changes_between_members_as_percent_of_their_mean_size": 34.1}, "HSE06 against r²SCAN+rVV10": {"on_each_member's_sign": {"agree": 5, "disagree": 0}, "on_each_pair's_order": {"agree": 9, "disagree": 0, "too_close_to_tell": 1}, "mean_difference": 1.16, "mean_absolute_difference_as_percent_of_the_mean_size": 51.9, "mean_absolute_difference_in_changes_between_members_as_percent_of_their_mean_size": 8.0}, "LDA against r²SCAN+rVV10": {"on_each_member's_sign": {"agree": 3, "disagree": 0}, "on_each_pair's_order": {"agree": 2, "disagree": 0, "too_close_to_tell": 1}, "mean_difference": -0.417, "mean_absolute_difference_as_percent_of_the_mean_size": 18.5, "mean_absolute_difference_in_changes_between_members_as_percent_of_their_mean_size": 71.4}}}, {"quantity": "the barrier to uniform reversal by the tetragonal structure, in meV per formula unit", "methods_and_checks": ["DFT, from structures that the learned potential PET-MAD proposed. Each semilocal functional has its own relaxations, and any other method is a single point on those of r²SCAN+rVV10. A barrier is its top over the starting state, so it leaves out the larger climb from any lower structure on the way. Barriers have no measured values. The nearest checks against measurements follow, for r²SCAN+rVV10. The steepest slope of a uniform reversal's energy against its polarisation, on the route where it's least, against the coercive fields along c of (111) HfO2 films with Ce, Y or Zr: 7.7 times as large on 5 values (mark 50%). This missed our marks. Films switch by nuclei and moving walls."], "members": [{"member": "Al", "note": "No value, as the reversed state relaxed to a structure nearer to the tetragonal phase."}, {"member": "Ga", "note": "No value, as the reversed state relaxed to a structure nearer to the tetragonal phase."}, {"member": "Sc", "note": "Its own record lists a doubt. In r²SCAN the band by the tetragonal structure settled on another way than in r²SCAN+rVV10, so its top (24.5 meV per formula unit) isn't counted as this route's barrier.", "r²SCAN+rVV10": 20.1, "PBEsol": 23.4, "LDA": 17.1, "HSE06": 25.1}, {"member": "Y", "note": "Its own record lists a doubt. The cell that is listed as the polar phase is strongly distorted, and lies 28% of the way to the tetragonal phase.", "r²SCAN+rVV10": 19.6, "r²SCAN": 21.0, "PBEsol": 20.2, "LDA": 18.8, "HSE06": 22.3}, {"member": "La", "note": "No value, as the reversed state relaxed to a structure nearer to the tetragonal phase."}], "agreement": {"margin": 2.0, "all methods": {"on_each_member's_sign": {"agree": 2, "disagree": 0}, "on_each_pair's_order": {"agree": 0, "disagree": 0, "too_close_to_tell": 1}}, "PBEsol against r²SCAN+rVV10": {"on_each_member's_sign": {"agree": 2, "disagree": 0}, "on_each_pair's_order": {"agree": 0, "disagree": 0, "too_close_to_tell": 1}, "mean_difference": 1.95, "mean_absolute_difference_as_percent_of_the_mean_size": 9.8, "mean_absolute_difference_in_changes_between_members_as_percent_of_their_mean_size": null}, "LDA against r²SCAN+rVV10": {"on_each_member's_sign": {"agree": 2, "disagree": 0}, "on_each_pair's_order": {"agree": 0, "disagree": 0, "too_close_to_tell": 1}, "mean_difference": -1.9, "mean_absolute_difference_as_percent_of_the_mean_size": 9.6, "mean_absolute_difference_in_changes_between_members_as_percent_of_their_mean_size": null}, "HSE06 against r²SCAN+rVV10": {"on_each_member's_sign": {"agree": 2, "disagree": 0}, "on_each_pair's_order": {"agree": 0, "disagree": 0, "too_close_to_tell": 1}, "mean_difference": 3.85, "mean_absolute_difference_as_percent_of_the_mean_size": 19.4, "mean_absolute_difference_in_changes_between_members_as_percent_of_their_mean_size": null}}}, {"quantity": "the barrier to uniform reversal across the cation planes, in meV per formula unit", "methods_and_checks": ["DFT, from structures that the learned potential PET-MAD proposed. Each semilocal functional has its own relaxations, and any other method is a single point on those of r²SCAN+rVV10. A barrier is its top over the starting state, so it leaves out the larger climb from any lower structure on the way. Barriers have no measured values. The nearest checks against measurements follow, for r²SCAN+rVV10. The steepest slope of a uniform reversal's energy against its polarisation, on the route where it's least, against the coercive fields along c of (111) HfO2 films with Ce, Y or Zr: 7.7 times as large on 5 values (mark 50%). This missed our marks. Films switch by nuclei and moving walls."], "members": [{"member": "Al", "note": "No value, as the reversed state relaxed to a structure nearer to the tetragonal phase."}, {"member": "Ga", "note": "No value, as the reversed state relaxed to a structure nearer to the tetragonal phase."}, {"member": "Sc", "r²SCAN+rVV10": 102.9, "r²SCAN": 122.2, "PBEsol": 104.7, "LDA": 91.2, "HSE06": 143.9}, {"member": "Y", "note": "Its own record lists a doubt. The cell that is listed as the polar phase is strongly distorted, and lies 28% of the way to the tetragonal phase.", "r²SCAN+rVV10": 98.4, "r²SCAN": 117.4, "PBEsol": 98.6, "LDA": 87.7, "HSE06": 140.5}, {"member": "La", "note": "Its own record lists a doubt. The cell that is listed as the polar phase is strongly distorted, and lies 27% of the way to the tetragonal phase.", "r²SCAN+rVV10": 95.6, "r²SCAN": 115.0, "PBEsol": 95.5, "LDA": 83.2, "HSE06": 136.1}], "agreement": {"margin": 2.0, "all methods": {"on_each_member's_sign": {"agree": 3, "disagree": 0}, "on_each_pair's_order": {"agree": 3, "disagree": 0}}, "r²SCAN against r²SCAN+rVV10": {"on_each_member's_sign": {"agree": 3, "disagree": 0}, "on_each_pair's_order": {"agree": 3, "disagree": 0}, "mean_difference": 19.2, "mean_absolute_difference_as_percent_of_the_mean_size": 19.4, "mean_absolute_difference_in_changes_between_members_as_percent_of_their_mean_size": 5.5}, "PBEsol against r²SCAN+rVV10": {"on_each_member's_sign": {"agree": 3, "disagree": 0}, "on_each_pair's_order": {"agree": 3, "disagree": 0}, "mean_difference": 0.633, "mean_absolute_difference_as_percent_of_the_mean_size": 0.7, "mean_absolute_difference_in_changes_between_members_as_percent_of_their_mean_size": 26.0}, "LDA against r²SCAN+rVV10": {"on_each_member's_sign": {"agree": 3, "disagree": 0}, "on_each_pair's_order": {"agree": 3, "disagree": 0}, "mean_difference": -11.6, "mean_absolute_difference_as_percent_of_the_mean_size": 11.7, "mean_absolute_difference_in_changes_between_members_as_percent_of_their_mean_size": 23.3}, "HSE06 against r²SCAN+rVV10": {"on_each_member's_sign": {"agree": 3, "disagree": 0}, "on_each_pair's_order": {"agree": 3, "disagree": 0}, "mean_difference": 41.2, "mean_absolute_difference_as_percent_of_the_mean_size": 41.6, "mean_absolute_difference_in_changes_between_members_as_percent_of_their_mean_size": 21.9}}}, {"quantity": "the barrier on the lowest free path found, in meV per formula unit", "methods_and_checks": ["DFT, from structures that the learned potential PET-MAD proposed. Each semilocal functional has its own relaxations, and any other method is a single point on those of r²SCAN+rVV10. A barrier is its top over the starting state, so it leaves out the larger climb from any lower structure on the way. On a free path the rows of atoms needn't reverse in step, so its barrier depends on the cell's size. The main method is r²SCAN+rVV10. The other methods have only the saddle that is highest in the main one. Barriers have no measured values. The nearest checks against measurements follow, for r²SCAN+rVV10. The steepest slope of a uniform reversal's energy against its polarisation, on the route where it's least, against the coercive fields along c of (111) HfO2 films with Ce, Y or Zr: 7.7 times as large on 5 values (mark 50%). This missed our marks. Films switch by nuclei and moving walls."], "members": [{"member": "Al", "note": "No value, for a reason that its own record gives."}, {"member": "Ga", "note": "No value, for a reason that its own record gives."}, {"member": "Sc", "note": "Not every route had a reversed state to search towards. Its own record lists a doubt. On the free path HSE06 has only a point at the r²SCAN+rVV10 top, and is much lower there. Its own top may lie elsewhere on that path and be higher.", "r²SCAN+rVV10": 7.0, "r²SCAN": 5.9, "PBEsol": 9.7, "LDA": 9.0, "HSE06": 4.4}, {"member": "Y", "note": "Its own record lists a doubt. The cell that is listed as the polar phase is strongly distorted, and lies 28% of the way to the tetragonal phase. In PET-MAD the free path passes through a structure 41 meV per formula unit below both polar states. The barrier that is given counts from the start, and the climb out of that structure is larger.", "r²SCAN+rVV10": 12.5, "r²SCAN": 12.2, "PBEsol": 12.8, "LDA": 13.6, "HSE06": 11.8}, {"member": "La", "note": "Not every route had a reversed state to search towards. Its own record lists a doubt. The cell that is listed as the polar phase is strongly distorted, and lies 27% of the way to the tetragonal phase.", "r²SCAN+rVV10": 19.3, "r²SCAN": 22.3, "PBEsol": 19.2, "LDA": 18.1, "HSE06": 27.4}], "agreement": {"margin": 2.0, "all methods": {"on_each_member's_sign": {"agree": 3, "disagree": 0}, "on_each_pair's_order": {"agree": 3, "disagree": 0}}, "r²SCAN against r²SCAN+rVV10": {"on_each_member's_sign": {"agree": 3, "disagree": 0}, "on_each_pair's_order": {"agree": 3, "disagree": 0}, "mean_difference": 0.533, "mean_absolute_difference_as_percent_of_the_mean_size": 11.3, "mean_absolute_difference_in_changes_between_members_as_percent_of_their_mean_size": 33.3}, "PBEsol against r²SCAN+rVV10": {"on_each_member's_sign": {"agree": 3, "disagree": 0}, "on_each_pair's_order": {"agree": 3, "disagree": 0}, "mean_difference": 0.967, "mean_absolute_difference_as_percent_of_the_mean_size": 8.0, "mean_absolute_difference_in_changes_between_members_as_percent_of_their_mean_size": 22.8}, "LDA against r²SCAN+rVV10": {"on_each_member's_sign": {"agree": 3, "disagree": 0}, "on_each_pair's_order": {"agree": 3, "disagree": 0}, "mean_difference": 0.633, "mean_absolute_difference_as_percent_of_the_mean_size": 11.1, "mean_absolute_difference_in_changes_between_members_as_percent_of_their_mean_size": 26.0}, "HSE06 against r²SCAN+rVV10": {"on_each_member's_sign": {"agree": 3, "disagree": 0}, "on_each_pair's_order": {"agree": 3, "disagree": 0}, "mean_difference": 1.6, "mean_absolute_difference_as_percent_of_the_mean_size": 29.4, "mean_absolute_difference_in_changes_between_members_as_percent_of_their_mean_size": 87.0}}}, {"quantity": "the polarisation that reverses by the tetragonal structure, in μC/cm²", "methods_and_checks": ["DFT, from structures that the learned potential PET-MAD proposed. Each semilocal functional has its own relaxations, and any other method is a single point on those of r²SCAN+rVV10. The nearest checks against measurements follow, for r²SCAN+rVV10. The polarisation by the tetragonal route, against spontaneous ones inferred from Y-doped HfO2 films: 12% off on 3 values (mark 20%). This met our marks. That polarisation, against √3 times the remanent one of (111) HfO2 films with Ce, Y or Zr: 2.1 times as large on 5 values (mark 20%); the changes are 46% off; 2 of 2 go the right way. This missed our marks. A remanent value counts only the part of a film that is polar and switches."], "members": [{"member": "Al", "note": "No value, as the reversed state relaxed to a structure nearer to the tetragonal phase."}, {"member": "Ga", "note": "No value, as the reversed state relaxed to a structure nearer to the tetragonal phase."}, {"member": "Sc", "r²SCAN+rVV10": 42.8, "r²SCAN": 40.7, "PBEsol": 43.9, "LDA": 47.3}, {"member": "Y", "note": "Its own record lists a doubt. The cell that is listed as the polar phase is strongly distorted, and lies 28% of the way to the tetragonal phase.", "r²SCAN+rVV10": 37.0, "r²SCAN": 33.8, "PBEsol": 39.5, "LDA": 44.0}, {"member": "La", "note": "No value, as the reversed state relaxed to a structure nearer to the tetragonal phase."}], "agreement": {"margin": 0.3, "all methods": {"on_each_member's_sign": {"agree": 2, "disagree": 0}, "on_each_pair's_order": {"agree": 1, "disagree": 0}}, "r²SCAN against r²SCAN+rVV10": {"on_each_member's_sign": {"agree": 2, "disagree": 0}, "on_each_pair's_order": {"agree": 1, "disagree": 0}, "mean_difference": -2.65, "mean_absolute_difference_as_percent_of_the_mean_size": 6.6, "mean_absolute_difference_in_changes_between_members_as_percent_of_their_mean_size": 19.0}, "PBEsol against r²SCAN+rVV10": {"on_each_member's_sign": {"agree": 2, "disagree": 0}, "on_each_pair's_order": {"agree": 1, "disagree": 0}, "mean_difference": 1.8, "mean_absolute_difference_as_percent_of_the_mean_size": 4.5, "mean_absolute_difference_in_changes_between_members_as_percent_of_their_mean_size": 24.1}, "LDA against r²SCAN+rVV10": {"on_each_member's_sign": {"agree": 2, "disagree": 0}, "on_each_pair's_order": {"agree": 1, "disagree": 0}, "mean_difference": 5.75, "mean_absolute_difference_as_percent_of_the_mean_size": 14.4, "mean_absolute_difference_in_changes_between_members_as_percent_of_their_mean_size": 43.1}}}, {"quantity": "the polarisation that reverses across the cation planes, in μC/cm²", "methods_and_checks": ["DFT, from structures that the learned potential PET-MAD proposed. Each semilocal functional has its own relaxations, and any other method is a single point on those of r²SCAN+rVV10. The nearest checks against measurements follow, for r²SCAN+rVV10. The polarisation by the tetragonal route, against spontaneous ones inferred from Y-doped HfO2 films: 12% off on 3 values (mark 20%). This met our marks. That polarisation, against √3 times the remanent one of (111) HfO2 films with Ce, Y or Zr: 2.1 times as large on 5 values (mark 20%); the changes are 46% off; 2 of 2 go the right way. This missed our marks. A remanent value counts only the part of a film that is polar and switches."], "members": [{"member": "Al", "note": "No value, as the reversed state relaxed to a structure nearer to the tetragonal phase."}, {"member": "Ga", "note": "No value, as the reversed state relaxed to a structure nearer to the tetragonal phase."}, {"member": "Sc", "r²SCAN+rVV10": 77.8, "r²SCAN": 79.1, "PBEsol": 77.2, "LDA": 76.2}, {"member": "Y", "note": "Its own record lists a doubt. The cell that is listed as the polar phase is strongly distorted, and lies 28% of the way to the tetragonal phase.", "r²SCAN+rVV10": 81.9, "r²SCAN": 84.2, "PBEsol": 80.1, "LDA": 78.1}, {"member": "La", "note": "Its own record lists a doubt. The cell that is listed as the polar phase is strongly distorted, and lies 27% of the way to the tetragonal phase.", "r²SCAN+rVV10": 83.6, "r²SCAN": 86.6, "PBEsol": 83.2, "LDA": 78.5}], "agreement": {"margin": 0.3, "all methods": {"on_each_member's_sign": {"agree": 3, "disagree": 0}, "on_each_pair's_order": {"agree": 3, "disagree": 0}}, "r²SCAN against r²SCAN+rVV10": {"on_each_member's_sign": {"agree": 3, "disagree": 0}, "on_each_pair's_order": {"agree": 3, "disagree": 0}, "mean_difference": 2.2, "mean_absolute_difference_as_percent_of_the_mean_size": 2.7, "mean_absolute_difference_in_changes_between_members_as_percent_of_their_mean_size": 29.3}, "PBEsol against r²SCAN+rVV10": {"on_each_member's_sign": {"agree": 3, "disagree": 0}, "on_each_pair's_order": {"agree": 3, "disagree": 0}, "mean_difference": -0.933, "mean_absolute_difference_as_percent_of_the_mean_size": 1.2, "mean_absolute_difference_in_changes_between_members_as_percent_of_their_mean_size": 24.1}, "LDA against r²SCAN+rVV10": {"on_each_member's_sign": {"agree": 3, "disagree": 0}, "on_each_pair's_order": {"agree": 3, "disagree": 0}, "mean_difference": -3.5, "mean_absolute_difference_as_percent_of_the_mean_size": 4.3, "mean_absolute_difference_in_changes_between_members_as_percent_of_their_mean_size": 60.3}}}]}